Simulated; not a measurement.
{"formula": "GdVO4", "space_group": "I4_1/amd", "property": "cell", "units": {"volume": "Å³ per atom", "a": "Å", "c": "Å"}, "notes": ["The measured volume is a single paper's, mostly at room temperature, and other papers' can differ from it by 1 or 2%.", "A calculated cell leaves out zero-point and thermal expansion, unless its method names them.", "The starting structure is a measured one from the Crystallography Open Database, with 12 atoms in the primitive cell.", "The ground states with a U are in PBE+U (U = 2.4 eV on V).", "Each ground state has the lowest of a few collinear magnetic orders, which needn't be the real crystal's.", "A method without structure_from relaxed the crystal itself. Its time sums all of its runs on this crystal, with any search of magnetic orders. A method with structure_from starts from that ground state, whose runs its time leaves out, and so does one with relaxed_again_from, which then relaxes the crystal by its own method. Runs on elements and free atoms, which many crystals share, are mostly left out too. Machines differ, so like runs' times can differ severalfold. K-points are counted before symmetry."], "calculated": {"the local density approximation": [{"method": "LDA", "program": "our DFT code", "values": {"volume": 13.13, "a": 7.11, "c": 6.236}, "magnetic_order": "antiferromagnetic", "vCPU_hours": 0.23, "longest_run": "Our DFT code, LDA single point (48 atoms, 16 k-points, spin-polarised, light settings): 27 s on 4 vCPUs (AMD EPYC)"}], "GGAs": [{"method": "AM05", "program": "VASP 6.6.1", "values": {"volume": 13.63, "a": 7.208, "c": 6.297}, "magnetic_order": "antiferromagnetic"}, {"method": "BLYP", "program": "our DFT code", "values": {"volume": 14.47, "a": 7.342, "c": 6.441}, "magnetic_order": "antiferromagnetic", "vCPU_hours": 0.18, "longest_run": "Our DFT code, BLYP single point with band energies (12 atoms, 6×6×6 k-mesh, bands at 60 k-points, spin-polarised): 26 s on 4 vCPUs (AMD EPYC)"}, {"method": "PBE", "program": "our DFT code", "values": {"volume": 14.06, "a": 7.278, "c": 6.37}, "magnetic_order": "antiferromagnetic", "vCPU_hours": 0.19, "longest_run": "Our DFT code, PBE single point with band energies (12 atoms, 6×6×6 k-mesh, bands at 60 k-points, spin-polarised): 25 s on 4 vCPUs (AMD EPYC)"}, {"method": "PBEsol", "program": "our DFT code", "values": {"volume": 13.54, "a": 7.187, "c": 6.293}, "magnetic_order": "antiferromagnetic", "vCPU_hours": 0.24, "longest_run": "Our DFT code, PBEsol single point with band energies (12 atoms, 256 k-points, bands at 60 k-points, spin-polarised): 27 s on 4 vCPUs (AMD EPYC)"}, {"method": "revPBE", "program": "our DFT code", "values": {"volume": 14.38, "a": 7.342, "c": 6.405}, "magnetic_order": "antiferromagnetic", "vCPU_hours": 0.2, "longest_run": "Our DFT code, revPBE single point with band energies (12 atoms, 6×6×6 k-mesh, bands at 60 k-points, spin-polarised): 26 s on 4 vCPUs (AMD EPYC)"}, {"method": "RPBE", "program": "our DFT code", "values": {"volume": 14.5, "a": 7.364, "c": 6.419}, "magnetic_order": "antiferromagnetic", "vCPU_hours": 0.19, "longest_run": "Our DFT code, RPBE single point with band energies (12 atoms, 6×6×6 k-mesh, bands at 60 k-points, spin-polarised): 23 s on 4 vCPUs (AMD EPYC)"}, {"method": "PBEsol, at 300 K with vibrations, on the crystal relaxed again in that", "program": "Our DFT code; the learned potential PET-OMat", "relaxed_again_from": "r²SCAN", "calculation": "quasi-harmonic phonons", "magnetic_order_of_its_ground_state": "antiferromagnetic", "notes": ["Learned potentials only chose its wavevectors and screened its stability."], "values": {"volume": 13.64}, "details": {"volume": "and 13.54 without them"}, "vCPU_hours": 41, "longest_run": "Our DFT code, PBEsol single point (48 atoms, 30 k-points, spin-polarised): 3.4 min on 16 vCPUs (Intel Xeon)"}], "GGAs with dispersion forces": [{"method": "BEEF-vdW", "program": "VASP 6.6.1", "values": {"volume": 14.29, "a": 7.312, "c": 6.413}, "magnetic_order": "ferromagnetic, undecided"}, {"method": "optB86b-vdW", "program": "VASP 6.6.1", "values": {"volume": 13.78, "a": 7.219, "c": 6.346}, "magnetic_order": "antiferromagnetic"}, {"method": "optB88-vdW", "program": "VASP 6.6.1", "values": {"volume": 13.89, "a": 7.234, "c": 6.371}, "magnetic_order": "antiferromagnetic"}, {"method": "PBE+D3", "program": "our DFT code", "values": {"volume": 13.78, "a": 7.217, "c": 6.348}, "magnetic_order": "antiferromagnetic", "vCPU_hours": 0.17, "longest_run": "Our DFT code, PBE+D3 single point with band energies (12 atoms, 6×6×6 k-mesh, bands at 60 k-points, spin-polarised): 26 s on 4 vCPUs (AMD EPYC)"}, {"method": "rev-vdW-DF2", "program": "VASP 6.6.1", "values": {"volume": 13.82, "a": 7.226, "c": 6.353}, "magnetic_order": "antiferromagnetic"}, {"method": "revPBE+D3", "program": "our DFT code", "values": {"volume": 13.81, "a": 7.217, "c": 6.362}, "magnetic_order": "antiferromagnetic", "vCPU_hours": 0.17, "longest_run": "Our DFT code, revPBE+D3 single point with band energies (12 atoms, 6×6×6 k-mesh, bands at 60 k-points, spin-polarised): 25 s on 4 vCPUs (AMD EPYC)"}, {"method": "rVV10", "program": "VASP 6.6.1", "values": {"volume": 14.09, "a": 7.261, "c": 6.412}, "magnetic_order": "antiferromagnetic"}, {"method": "vdW-DF-cx", "program": "VASP 6.6.1", "values": {"volume": 13.66, "a": 7.202, "c": 6.322}, "magnetic_order": "antiferromagnetic"}, {"method": "vdW-DF2", "program": "VASP 6.6.1", "values": {"volume": 14.67, "a": 7.354, "c": 6.508}, "magnetic_order": "antiferromagnetic"}, {"method": "vdW-DF3-opt2", "program": "VASP 6.6.1", "values": {"volume": 13.76, "a": 7.214, "c": 6.344}, "magnetic_order": "antiferromagnetic"}], "meta-GGAs": [{"method": "LAK", "program": "VASP 6.6.1", "values": {"volume": 14.05, "a": 7.255, "c": 6.406}, "magnetic_order": "antiferromagnetic"}, {"method": "r²SCAN", "program": "our DFT code", "values": {"volume": 13.75, "a": 7.214, "c": 6.34}, "magnetic_order": "antiferromagnetic", "vCPU_hours": 0.27, "longest_run": "Our DFT code, r²SCAN single point with band energies (12 atoms, 6×6×6 k-mesh, bands at 4 k-points, spin-polarised): 25 s on 4 vCPUs (Intel Xeon 6975P-C)"}, {"method": "r²SCAN", "program": "VASP 6.6.1", "values": {"volume": 13.75, "a": 7.214, "c": 6.34}, "magnetic_order": "antiferromagnetic"}, {"method": "r²SCAN+D3", "program": "our DFT code", "values": {"volume": 13.63, "a": 7.19, "c": 6.329}, "magnetic_order": "antiferromagnetic", "vCPU_hours": 0.32, "longest_run": "Our DFT code, r²SCAN+D3 single point with band energies (12 atoms, 256 k-points, bands at 60 k-points, spin-polarised): 26 s on 16 vCPUs (Intel Xeon)"}, {"method": "r²SCAN+D4", "program": "our DFT code", "values": {"volume": 13.65, "a": 7.193, "c": 6.332}, "magnetic_order": "antiferromagnetic", "vCPU_hours": 0.24, "longest_run": "Our DFT code, r²SCAN+D4 relaxation (12 atoms, 4×4×4 k-mesh, spin-polarised, 6 steps): 26 s on 4 vCPUs (AMD EPYC)"}, {"method": "r²SCAN+rVV10", "program": "our DFT code", "values": {"volume": 13.62, "a": 7.186, "c": 6.33}, "magnetic_order": "antiferromagnetic", "vCPU_hours": 0.31, "longest_run": "Our DFT code, r²SCAN+rVV10 relaxation (12 atoms, 32 k-points, spin-polarised, 6 steps): 18 s on 4 vCPUs (AMD EPYC)"}, {"method": "r²SCAN, at 300 K with vibrations", "program": "Our DFT code; the learned potential PET-OMat", "structure_from": "r²SCAN", "calculation": "quasi-harmonic phonons", "magnetic_order_of_its_ground_state": "antiferromagnetic", "notes": ["Learned potentials only chose its wavevectors and screened its stability."], "values": {"volume": 13.84}, "details": {"volume": "and 13.75 without them"}, "vCPU_hours": 60, "longest_run": "Our DFT code, r²SCAN single point (48 atoms, 24 k-points, spin-polarised): 2.6 min on 16 vCPUs (Intel Xeon)"}], "functionals with a Hubbard U": [{"method": "PBE+U", "program": "our DFT code", "values": {"volume": 14.08, "a": 7.277, "c": 6.38}, "magnetic_order": "antiferromagnetic", "vCPU_hours": 0.21, "longest_run": "Our DFT code, PBE+U single point with band energies (12 atoms, 6×6×6 k-mesh, bands at 60 k-points, spin-polarised): 28 s on 4 vCPUs (AMD EPYC)"}], "hybrid functionals": [{"method": "B3LYP", "program": "our DFT code", "values": {"volume": 14.08, "a": 7.272, "c": 6.39}, "magnetic_order": "antiferromagnetic, undecided", "vCPU_hours": 1.8, "longest_run": "Our DFT code, B3LYP single point (12 atoms, 3×3×3 k-mesh, spin-polarised): 95 s on 16 vCPUs (AMD EPYC)"}, {"method": "HSE06", "program": "our DFT code", "values": {"volume": 13.74, "a": 7.222, "c": 6.325}, "magnetic_order": "antiferromagnetic, undecided", "vCPU_hours": 1.7, "longest_run": "Our DFT code, HSE06 relaxation (12 atoms, 3×3×3 k-mesh, spin-polarised, 6 steps): 74 s on 16 vCPUs (Intel Xeon)"}, {"method": "HSE06+D3", "program": "our DFT code", "values": {"volume": 13.43, "a": 7.156, "c": 6.293}, "magnetic_order": "antiferromagnetic, undecided", "vCPU_hours": 1.1, "longest_run": "Our DFT code, HSE06+D3 single point (12 atoms, 3×3×3 k-mesh, spin-polarised): 40 s on 16 vCPUs (AMD EPYC)"}, {"method": "HSEsol", "program": "our DFT code", "values": {"volume": 13.4, "a": 7.159, "c": 6.274}, "magnetic_order": "antiferromagnetic, undecided", "vCPU_hours": 3.8, "longest_run": "Our DFT code, HSEsol relaxation (12 atoms, 3×3×3 k-mesh, spin-polarised, 6 steps): 5.6 min on 16 vCPUs (Intel Xeon)"}, {"method": "PBE0", "program": "our DFT code", "values": {"volume": 13.74, "a": 7.22, "c": 6.325}, "magnetic_order": "antiferromagnetic, undecided", "vCPU_hours": 1.6, "longest_run": "Our DFT code, PBE0 relaxation (12 atoms, 3×3×3 k-mesh, spin-polarised, 6 steps): 78 s on 16 vCPUs (Intel Xeon)"}, {"method": "r²SCAN0", "program": "our DFT code", "values": {"volume": 13.59, "a": 7.187, "c": 6.314}, "magnetic_order": "antiferromagnetic, undecided", "vCPU_hours": 1.5, "longest_run": "Our DFT code, r²SCAN0 relaxation (12 atoms, 3×3×3 k-mesh, spin-polarised, 5 steps): 59 s on 16 vCPUs (Intel Xeon)"}, {"method": "r²SCANh", "program": "our DFT code", "values": {"volume": 13.68, "a": 7.202, "c": 6.33}, "magnetic_order": "antiferromagnetic, undecided", "vCPU_hours": 1.3, "longest_run": "Our DFT code, r²SCANh relaxation (12 atoms, 3×3×3 k-mesh, spin-polarised, 5 steps): 39 s on 16 vCPUs (AMD EPYC)"}]}, "without_a_value": [{"methods": ["SCAN in VASP"], "why": "Our set-up doesn't run it."}, {"methods": ["revTPSS in VASP"], "why": "Our set-up doesn't run it."}, {"methods": ["MS2 in VASP"], "why": "Our set-up doesn't run it."}, {"methods": ["OFR2 in VASP"], "why": "Our set-up doesn't run it."}, {"methods": ["AFQMC on the volume, on r²SCAN in our DFT code"], "why": "Our set-up doesn't run it: AFQMC isn't set up for Gd, for want of an atomic dataset with which its Hartree–Fock and RPA parts are known to be sound."}]}